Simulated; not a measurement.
{"formula": "Tl3U2NpSe6", "space_group": "C2/m", "property": "band gap", "method": {"name": "HSE06, without phonons or spin–orbit coupling", "program": "dft", "known_error": "We have no test on such magnets, and in our tests on four magnetic dioxides of actinides HSE06 missed the measured gap by 0.3 eV on average."}, "notes": ["The least direct gap is taken within one spin.", "Spin–orbit coupling, which is left out, may narrow this gap.", "In our tests on 202 insulators with thallium, it took 0.15 eV off the gap in the median, and up to 1.0.", "HSE06 with spin–orbit coupling isn't set up here for magnets.", "Coordinates of k are in the reciprocal axes of the conventional cell.", "The remaining notes are on the crystal's structure and ground state.", "A partly filled 5f shell has several states in r²SCAN, and a calculation can end in one that is up to 0.1 eV per atom above the lowest, with another gap and another ranking of the magnetic orders.", "The ground state's moments on uranium and neptunium are the spins alone, without the orbital moments that spin–orbit coupling brings. The real moments on uranium and neptunium, and their order, may be quite different, or they may vanish.", "r²SCAN puts the filled 5f levels of uranium and neptunium too high and the empty ones too low, so the real gap may be much wider than r²SCAN's.", "The ground state's two gaps alone don't show whether spin–orbit coupling has inverted the bands.", "r²SCAN+rVV10 can choose the wrong magnetic order, or give one to a crystal that really has none."], "caution": "The crystal's structure or ground state is in some doubt; see the notes after the results.", "values": {"band_gap_eV": 1.01, "gap_type": "indirect", "valence_top_at": "zone-boundary point k = (0, 0, 0.5)", "conduction_bottom_at": "zone-boundary point k = (0.5, 0.5, −0.5)", "least_direct_gap_eV": 1.14, "least_direct_gap_at": "zone-boundary point k = (0, 1, 0.5)", "band_gap_with_spin_orbit_eV": null}, "structure": {"cell": {"a": 7.342, "b": 12.738, "c": 8.088, "beta": 107.65}, "sites": [["Tl", "2a", 0, 0, 0], ["Tl", "4g", 0, 0.3337, 0], ["U", "4h", 0, 0.1667, 0.5], ["Np", "2d", 0, 0.5, 0.5], ["Se", "4i", 0.2362, 0, 0.7118], ["Se", "8j", 0.2374, 0.3331, 0.7114]], "relaxed_in": "r²SCAN+rVV10", "starting_structure": "a calculated one from the Alexandria database"}, "ground_state": {"method": "r²SCAN+rVV10", "program": "dft", "energy_above_hull_meV_per_atom": 5, "band_gap_eV": 0.36, "band_gap_with_spin_orbit_eV": 0.18, "magnetic_order": "ferromagnetic", "kind_of_order_is_decided_in_this_method": false}, "notes_on_the_results": {"notes": ["Both edges belong to the majority spin.", "The remaining notes are on the crystal's structure and ground state.", "The magnetic order is undecided, since an order that lay near or below parallel spins in rougher runs has no final run on this structure.", "The gap depends on the magnetic order: on the k-points of the final runs in r²SCAN+rVV10, an order with opposed spins at +16.3 meV per U or Np atom has a gap about 0.4 eV wider than the given order's."]}, "run_times": {"this_property": ["HSE06 single point with band energies, 2 runs (12 atoms, 3×3×3 k-mesh, bands at 9 k-points, spin-polarised): 52 min to 1.7 h each on 16 vCPUs (Intel Xeon).", "PBEsol+U single point, 2 runs (12 atoms, 8 k-points, spin-polarised): 32 s to 8.7 min each on 4 vCPUs (Intel Xeon).", "PBEsol+U search for the lowest filling of the orbitals (12 atoms, 8 k-points, spin-polarised, light settings): 7.6 min on 4 vCPUs (Intel Xeon).", "Together these used 42 vCPU-hours."]}}